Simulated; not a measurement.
{"formula": "SnSe2", "space_group": "P-3m1", "property": "point defect", "of": {"defect": "As on Se's site"}, "method": {"name": "HSE06 supercell at one k-point, with the atoms held where r²SCAN+rVV10 left them after a search in PBEsol, and corrected for its size", "program": "VASP 6.6.1, with our DFT code for the band gap and the permittivities, and pydefect 0.10.1 for the correction", "known_error": "Only two deep acceptors' levels were checked, which were 0.06 and 0.13 eV deeper than measured."}, "notes": ["Charges from +3 to −1 were calculated, in a supercell of 54 atoms whose images lie 11.5 Å apart. There, at one mean-value k-point, away from Γ, VASP relaxed 13 defect structures with PBEsol, and then, with r²SCAN+rVV10, the best at each charge that the defect held. A relaxation stops, often at its first step in the second functional, once it is predicted to gain under 4 meV more in the first or 8 meV in the second, and that gain is counted. One that runs out of steps may have up to 50 meV left. The size correction (after Kumagai and Oba) uses a static permittivity of 8 to 21 by axis.", "Only the nearest neighbours are listed, so longer bonds may be left out."], "caution": "The crystal's structure or ground state is in some doubt; see the notes after the results.", "structure": {"cell": {"a": 3.825, "c": 6.232}, "sites": [["Sn", "1a", 0, 0, 0], ["Se", "2d", "1/3", "2/3", 0.2529]], "relaxed_in": "r²SCAN+rVV10", "starting_structure": "a measured one from the Crystallography Open Database"}, "values": {"host_band_gap_eV": 1.3, "stable_charges": [3, 1, -1], "transition_levels": [{"charges": "+3/+1", "above_valence_band_eV": 0.84, "below_conduction_band_eV": 0.46}, {"charges": "+1/-1", "above_valence_band_eV": 0.9, "below_conduction_band_eV": 0.41}]}, "ground_state": {"method": "r²SCAN+rVV10", "program": "our DFT code", "energy_above_hull_meV_per_atom": 0, "magnetic_order": "none"}, "notes_on_the_results": {"notes": ["VASP then ran HSE06 on five of the defect's structures and on the perfect cell, with the atoms held. Those are the states that were stable in r²SCAN or might become so, and the hybrid hasn't tested any other charge. The valence-band top is the perfect cell's highest level, moved by r²SCAN's step from its k-point to the true top, and the gap of 1.3 eV is HSE06's by our DFT code. These values leave out spin–orbit coupling, which narrows the ground state's gap by 0.03 eV.", "As the Fermi level rises through the gap, the defect's charge goes from +3 to +1, then −1. (+3/+1) lies 0.84 eV above the valence-band top and 0.46 eV below the conduction-band bottom. It takes more than one electron at once (negative U), and there the charge +2 lies 0.38 eV higher. (+1/−1) lies 0.90 eV above the valence-band top and 0.41 eV below the conduction-band bottom. It takes more than one electron at once (negative U), and there the charge 0 lies 0.23 eV higher.", "Counting from the valence-band top, the study from r²SCAN+rVV10's energies, in the same gap, has (+3/+1) at 0.75 eV; (+1/−1) at 0.80 eV.", "At a charge of −1, it has 3 Sn at 2.67 Å, where Se had 3 Sn at 2.71 Å. At a charge of +1, it has 1 Se at 2.45 Å and 2 Sn at 2.80 Å, where Se had 3 Sn at 2.71 Å, and lies 0.7 Å off the site. At a charge of +3, it has 2 Se at 2.42 Å, where Se had 3 Sn at 2.71 Å, and lies 1.3 Å off the site.", "The remaining notes are on the crystal's structure and ground state.", "At its size, the gap in r²SCAN+rVV10 is typically 20 to 40% too narrow, by our tests, and can be under half the real one."]}, "run_times": {"this_property": ["Our DFT code, r²SCAN single point, 2 runs (3 atoms): 4 s (144 k-points) and 5 s (576 k-points) on 4 vCPUs (AMD EPYC).", "Our DFT code, r²SCAN single point with band energies, 4 runs (3 atoms): from 4 s (320 k-points, bands at 36 k-points) to 6 s (320 k-points, bands at 192 k-points) on 4 vCPUs (AMD EPYC), summing to 19 s.", "Our DFT code, HSE06 single point with band energies (3 atoms, 240 k-points, bands at 5 k-points): 42 s on 16 vCPUs (AMD EPYC).", "Our DFT code, r²SCAN DFPT Γ-point phonons, permittivity and Born charges with their ground state (3 atoms, 320 k-points, 320-point k-mesh for the density and further k-points of its own for the field's response): 48 s on 4 vCPUs (AMD EPYC).", "pydefect, finite-size charge corrections, 18 runs: 2 to 3 s each on 4 vCPUs (AMD EPYC), summing to 42 s.", "Its runs, timed or not, include those on the perfect crystal, and the semilocal search for the defect's structures."]}}